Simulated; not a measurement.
{"formula": "Ta4Nb5Ru", "space_group": "P4/mmm", "property": "Bader charges", "method": {"name": "r²SCAN, with Bader's analysis of the density", "program": "our DFT code", "known_error": "In our tests on over 100 crystals, our DFT code's and VASP's mean charges of an element differed by 0.01 e in the median, and by about 0.3 e at most, in perchlorates, where our DFT code's match a calculation with all the electrons."}, "notes": ["Sites are numbered by element in the order of the structure's list, and are given only where an element's atoms differ by 0.05 e or more.", "A Bader charge is not an oxidation state: in a salt it's usually smaller, and in an alloy it also counts how the atoms share the space.", "Our own script averages the atoms' charges, and gives any maximum of the density on a bond between two like atoms of a non-metal or metalloid to those atoms.", "Electrons between the atoms, as in an electride, count as an atom's unless the density has a maximum there.", "The values leave out spin–orbit coupling."], "values": {"mean_charges_e": {"Ta": -0.07, "Nb": 0.3, "Ru": -1.21}, "charges_of_unlike_sites_e": {"Nb1": 0.09, "Nb2": 0.11, "Nb3": 0.59}, "mean_basin_volumes_Å3": {"Ta": 18.4, "Nb": 16.4, "Ru": 19.7}}, "structure": {"cell": {"a": 3.258, "c": 16.524}, "sites": [["Ta", "2g", 0, 0, 0.1019], ["Ta", "2g", 0, 0, 0.3039], ["Nb", "1c", 0.5, 0.5, 0], ["Nb", "2h", 0.5, 0.5, 0.2044], ["Nb", "2h", 0.5, 0.5, 0.4057], ["Ru", "1b", 0, 0, 0.5]], "relaxed_in": "r²SCAN", "starting_structure": "a calculated one from the Alexandria database"}, "ground_state": {"method": "r²SCAN", "program": "our DFT code", "energy_above_hull_meV_per_atom": 60, "magnetic_order": "none"}, "run_times": {"this_property": ["Our DFT code, r²SCAN single point with Bader charges (10 atoms, 484 k-points): 51 s on 4 vCPUs (AMD EPYC)."]}}